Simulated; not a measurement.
{"formula": "Ag2CuP4O12", "space_group": "C2/c", "property": "electronic permittivity and Born charges", "method": {"name": "HSE06 perturbation theory, with the ions held, on the structure from r²SCAN, in its magnetic order", "program": "dft", "known_error": "In our tests of HSE06 on 15 magnetic insulators, beside four in which it gave no value or didn't finish, the electronic permittivity was typically 6% from the measured one, and no crystal's mean error was much over 10%, except in two compounds of Eu, whose values were 20 and 51% too high."}, "notes": ["The indices and the reflectance, at normal incidence, hold well below the gap and above the vibrations, and the polarisability is by Clausius and Mossotti's relation. A single permittivity is a mean over directions, and the single index and the reflectance follow from the mean electronic permittivity. The principal indices are listed lowest first, and the birefringence is their spread.", "Tensors have x along a and y in the plane of a and b, and a Born tensor is that of the atom at its site's listed position, with a row for each direction of the field. An element's sites are numbered in the structure's order.", "The structure's stability wasn't tested in HSE06.", "The remaining notes are on the crystal's structure and ground state.", "r²SCAN can choose the wrong magnetic order, or give one to a crystal that really has none."], "caution": "Some of these results are doubtful; see the notes after them.", "structure": {"cell": {"a": 9.554, "b": 13.109, "c": 7.804, "beta": 95.32}, "sites": [["Ag", "8f", 0.1652, 0.1564, 0.1791], ["Cu", "4e", 0, 0.6389, 0.25], ["P", "8f", 0.1061, 0.1479, 0.6261], ["P", "8f", 0.1331, 0.4251, 0.1703], ["O", "4e", 0, 0.3757, 0.25], ["O", "4e", 0, 0.9025, 0.25], ["O", "8f", 0.0586, 0.1234, 0.4444], ["O", "8f", 0.1117, 0.4626, 0.6446], ["O", "8f", 0.1298, 0.2579, 0.677], ["O", "8f", 0.165, 0.36, 0.0232], ["O", "8f", 0.2465, 0.0855, 0.673]], "relaxed_in": "r²SCAN", "starting_structure": "a calculated one from the Materials Project"}, "values": {"electronic_permittivity": 2.79, "refractive_index": 1.67, "principal_refractive_indices": [1.66, 1.669, 1.681], "birefringence": 0.021, "reflectance_below_the_gap": 0.063, "electronic_polarisability_Å3_per_formula_unit": 21.7, "electronic_permittivity_tensor": [[2.82, 0, -0.01], [0, 2.78, 0], [-0.01, 0, 2.76]], "born_charges_e": [{"site": "Ag", "mean": 1.36, "tensor": [[1.58, 0.11, -0.03], [0, 1.04, 0], [-0.05, -0.01, 1.46]]}, {"site": "Cu", "mean": 2.19, "tensor": [[2.01, 0, -0.17], [0, 2.77, 0], [0.01, 0, 1.78]]}, {"site": "P1", "mean": 3.78, "tensor": [[3.81, -0.19, -0.04], [-0.35, 3.61, 0.17], [0.27, 0.03, 3.91]]}, {"site": "P2", "mean": 3.75, "tensor": [[4.09, -0.19, 0.27], [-0.6, 3.71, -0.26], [-0.16, 0.35, 3.46]]}, {"site": "O1", "mean": -1.82, "tensor": [[-2.96, 0, 1.02], [0, -1.25, 0], [0.91, 0, -1.27]]}, {"site": "O2", "mean": -1.79, "tensor": [[-2.26, 0, 1.25], [0, -1.18, 0], [0.98, 0, -1.93]]}, {"site": "O3", "mean": -1.55, "tensor": [[-1.36, -0.03, -0.24], [0.04, -0.99, -0.13], [-0.27, -0.17, -2.3]]}, {"site": "O4", "mean": -1.58, "tensor": [[-1.29, -0.41, -0.01], [-0.38, -2.39, 0.09], [0.03, 0.16, -1.07]]}, {"site": "O5", "mean": -1.59, "tensor": [[-1.3, 0.1, 0.01], [0.1, -2.31, -0.51], [-0.08, -0.41, -1.14]]}, {"site": "O6", "mean": -1.57, "tensor": [[-1.33, 0.25, 0.17], [0.28, -1.44, -0.29], [0.23, -0.49, -1.93]]}, {"site": "O7", "mean": -1.88, "tensor": [[-2.59, 0.81, -1.18], [0.89, -1.39, 0.42], [-0.91, 0.21, -1.67]]}]}, "ground_state": {"method": "r²SCAN", "program": "dft", "energy_above_hull_meV_per_atom": 0, "magnetic_order": "ferromagnetic", "kind_of_order_is_decided_in_this_method": false}, "notes_on_the_results": {"notes": ["Where the gap without exact exchange is narrow or closed, as it is here, HSE06's electronic permittivity can be far off.", "The remaining notes are on the crystal's structure and ground state.", "The magnetic order is undecided, since the lowest states are too close to rank with confidence.", "Without a U, the gap in r²SCAN of a compound with moments on an open d shell can be several times too narrow."]}, "run_times": {"this_property": ["HSE06 single point (38 atoms, 24 k-points, spin-polarised): 93 s on 16 vCPUs (Intel Xeon).", "HSE06 DFPT permittivity and Born charges with their ground state (38 atoms, 24 k-points, further k-points of its own for the field's response, spin-polarised): 21 min on 32 vCPUs (Intel Xeon).", "Together these used 11 vCPU-hours."]}}